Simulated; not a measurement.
{"material": "amorphous Ta₂O₅ on GaN", "family": "amorphous insulators on GaN and silicon carbide", "design": {"channel": "GaN", "host": "Ta", "guest": null, "share": 0.2, "nitrogen": 0}, "what": "one periodic stack of amorphous Ta₂O₅ and GaN(0001), with two interfaces", "formula": "Ga120Ta30H18N120O84", "method": "Quenched from the melt with the learned potential PET-MAD, and partly relaxed in r²SCAN with the channel's inner planes held. The barriers use this stack's line-up, HSE06 edges for the channel, and dielectric-dependent PBE0 edges for the vibrating glass. The channel is two mirrored halves, whose backs are capped with hydrogen and face each other across a gap.", "check_against_measurements": {"summary": "Barriers for holes were compared with 18 photoemission values from three groups, mostly of simple oxides on GaN. A change of insulator within one group's values was 0.63 eV off, against 1.03 eV for predicting no change, but among the metal oxides alone it was hardly better than predicting no change. Barriers for electrons failed the same check (1.6 eV off, no better than no change), and oxynitrides, the interface's own dipole and the other properties are unchecked.", "properties": {"barrier for holes": {"bar": "missed, with an error in a change of 0.63 eV, where 0.5 was allowed and predicting no change gives 1.03", "least_change_taken_as_resolved": "0.65 eV"}}, "failed": {"barrier for electrons": "an error in a change of 1.63 eV, against a bar of 0.50 and 1.60 for predicting no change"}}, "caveats": ["The hybrid's gaps of these glasses can miss those of real films by about 2 eV either way. Silica's is 9.9 eV against a measured 8.9 (Afanas'ev and Stesmans, 2000), and MgO's barriers on GaN are 2.3 eV for holes and 0.1 for electrons, against a measured 1.2 and 2.8 (Supardan and colleagues, 2019)."], "caution": "Some of these results are doubtful; see the notes after them.", "against_photoemission": "In this design's mean, the insulator's conduction edge over the channel's valence edge is 0.82 eV above one group's measured value, and the barrier for holes is 0.46 eV above one group's measured value.", "quench_ps": 13.8, "barriers_ev": {"electrons": 1.616, "holes": 0.909}, "r2scan_gap_at_one_k_point_ev": 2.406, "largest_force_left_ev_angstrom": 0.118, "structure_from_learned_potential": {"lattice_angstrom": [[9.567, 5.524, 0.0], [-9.567, 5.524, 0.0], [0.0, 0.0, 47.059]], "sites_fractional": [["Ga", 0.9979, 0.5016, 0.5969], ["Ga", 0.1674, 0.833, 0.5961], ["Ga", 0.9964, 0.0016, 0.5968], ["Ga", 0.1663, 0.3352, 0.5959], ["Ga", 0.3322, 0.6676, 0.5965], ["Ga", 0.3307, 0.1681, 0.595], ["Ga", 0.4961, 0.4972, 0.5965], ["Ga", 0.6656, 0.84, 0.5977], ["Ga", 0.4992, 0.0005, 0.5961], ["Ga", 0.6622, 0.3312, 0.5952], ["Ga", 0.8312, 0.6661, 0.5893], ["Ga", 0.8288, 0.1689, 0.5975], ["N", 0.164, 0.6666, 0.5829], ["N", 0.3321, 0.0009, 0.5826], ["N", 0.1625, 0.1657, 0.5822], ["N", 0.3334, 0.5023, 0.5823], ["N", 0.4983, 0.8326, 0.5824], ["N", 0.497, 0.3329, 0.5819], ["N", 0.664, 0.6692, 0.5842], ["N", 0.8332, 0.0037, 0.5832], ["N", 0.6643, 0.1663, 0.5816], ["N", 0.8311, 0.5002, 0.5814], ["N", 0.999, 0.8344, 0.5827], ["N", 0.998, 0.3342, 0.5834], ["Ga", 0.1665, 0.6664, 0.5414], ["Ga", 0.3341, 0.0005, 0.5412], ["Ga", 0.1661, 0.1668, 0.541], ["Ga", 0.3331, 0.5005, 0.5412], ["Ga", 0.4996, 0.8332, 0.5413], ["Ga", 0.4997, 0.3331, 0.5408], ["Ga", 0.6643, 0.6672, 0.5409], ["Ga", 0.8334, 0.0011, 0.5416], ["Ga", 0.6665, 0.1661, 0.5409], ["Ga", 0.8333, 0.4984, 0.5401], ["Ga", 0.0018, 0.8353, 0.5405], ["Ga", 0.9994, 0.3328, 0.5417], ["N", 0.0, 0.5, 0.5274], ["N", 0.1667, 0.8333, 0.5274], ["N", 0.0, 0.0, 0.5274], ["N", 0.1667, 0.3333, 0.5274], ["N", 0.3333, 0.6667, 0.5274], ["N", 0.3333, 0.1667, 0.5274], ["N", 0.5, 0.5, 0.5274], ["N", 0.6667, 0.8333, 0.5274], ["N", 0.5, 0.0, 0.5274], ["N", 0.6667, 0.3333, 0.5274], ["N", 0.8333, 0.6667, 0.5274], ["N", 0.8333, 0.1667, 0.5274], ["Ga", 0.0, 0.5, 0.4858], ["Ga", 0.1667, 0.8333, 0.4858], ["Ga", 0.0, 0.0, 0.4858], ["Ga", 0.1667, 0.3333, 0.4858], ["Ga", 0.3333, 0.6667, 0.4858], ["Ga", 0.3333, 0.1667, 0.4858], ["Ga", 0.5, 0.5, 0.4858], ["Ga", 0.6667, 0.8333, 0.4858], ["Ga", 0.5, 0.0, 0.4858], ["Ga", 0.6667, 0.3333, 0.4858], ["Ga", 0.8333, 0.6667, 0.4858], ["Ga", 0.8333, 0.1667, 0.4858], ["N", 0.1667, 0.6667, 0.4722], ["N", 0.3333, 1.0, 0.4722], ["N", 0.1667, 0.1667, 0.4722], ["N", 0.3333, 0.5, 0.4722], ["N", 0.5, 0.8333, 0.4722], ["N", 0.5, 0.3333, 0.4722], ["N", 0.6667, 0.6667, 0.4722], ["N", 0.8333, 1.0, 0.4722], ["N", 0.6667, 0.1667, 0.4722], ["N", 0.8333, 0.5, 0.4722], ["N", 0.0, 0.8333, 0.4722], ["N", 1.0, 0.3333, 0.4722], ["Ga", 0.1667, 0.6667, 0.4307], ["Ga", 0.3333, 1.0, 0.4307], ["Ga", 0.1667, 0.1667, 0.4307], ["Ga", 0.3333, 0.5, 0.4307], ["Ga", 0.5, 0.8333, 0.4307], ["Ga", 0.5, 0.3333, 0.4307], ["Ga", 0.6667, 0.6667, 0.4307], ["Ga", 0.8333, 1.0, 0.4307], ["Ga", 0.6667, 0.1667, 0.4307], ["Ga", 0.8333, 0.5, 0.4307], ["Ga", 0.0, 0.8333, 0.4307], ["Ga", 1.0, 0.3333, 0.4307], ["N", 0.0, 0.5, 0.4171], ["N", 0.1667, 0.8333, 0.4171], ["N", 0.0, 0.0, 0.4171], ["N", 0.1667, 0.3333, 0.4171], ["N", 0.3333, 0.6667, 0.4171], ["N", 0.3333, 0.1667, 0.4171], ["N", 0.5, 0.5, 0.4171], ["N", 0.6667, 0.8333, 0.4171], ["N", 0.5, 0.0, 0.4171], ["N", 0.6667, 0.3333, 0.4171], ["N", 0.8333, 0.6667, 0.4171], ["N", 0.8333, 0.1667, 0.4171], ["Ga", 0.0, 0.5, 0.3755], ["Ga", 0.1667, 0.8333, 0.3755], ["Ga", 0.0, 0.0, 0.3755], ["Ga", 0.1667, 0.3333, 0.3755], ["Ga", 0.3333, 0.6667, 0.3755], ["Ga", 0.3333, 0.1667, 0.3755], ["Ga", 0.5, 0.5, 0.3755], ["Ga", 0.6667, 0.8333, 0.3755], ["Ga", 0.5, 0.0, 0.3755], ["Ga", 0.6667, 0.3333, 0.3755], ["Ga", 0.8333, 0.6667, 0.3755], ["Ga", 0.8333, 0.1667, 0.3755], ["N", 0.1667, 0.6667, 0.3619], ["N", 0.3333, 1.0, 0.3619], ["N", 0.1667, 0.1667, 0.3619], ["N", 0.3333, 0.5, 0.3619], ["N", 0.5, 0.8333, 0.3619], ["N", 0.5, 0.3333, 0.3619], ["N", 0.6667, 0.6667, 0.3619], ["N", 0.8333, 1.0, 0.3619], ["N", 0.6667, 0.1667, 0.3619], ["N", 0.8333, 0.5, 0.3619], ["N", 0.0, 0.8333, 0.3619], ["N", 1.0, 0.3333, 0.3619], ["H", 0.3333, 1.0, 0.3402], ["H", 0.1667, 0.1667, 0.3402], ["H", 0.3333, 0.5, 0.3402], ["H", 0.5, 0.8333, 0.3402], ["H", 0.6667, 0.6667, 0.3402], ["H", 0.6667, 0.1667, 0.3402], ["H", 0.8333, 0.5, 0.3402], ["H", 0.0, 0.8333, 0.3402], ["H", 1.0, 0.3333, 0.3402], ["Ga", 0.9984, 0.5025, 0.0025], ["Ga", 0.1635, 0.8368, 0.0029], ["Ga", 0.0002, 0.0031, 0.0007], ["Ga", 0.1611, 0.3354, 0.9992], ["Ga", 0.3295, 0.6672, 0.9992], ["Ga", 0.3364, 0.1707, 0.9992], ["Ga", 0.5003, 0.499, 0.001], ["Ga", 0.663, 0.8308, 0.0001], ["Ga", 0.4961, 0.9971, 0.0003], ["Ga", 0.6677, 0.3347, 0.0016], ["Ga", 0.8328, 0.6699, 0.0006], ["Ga", 0.8286, 0.1624, 0.9993], ["N", 0.1676, 0.6715, 0.0149], ["N", 0.3326, 0.0035, 0.0139], ["N", 0.1686, 0.1715, 0.0125], ["N", 0.3323, 0.5011, 0.0125], ["N", 0.4974, 0.8312, 0.0136], ["N", 0.4998, 0.3344, 0.0147], ["N", 0.665, 0.6662, 0.0142], ["N", 0.8307, 0.997, 0.0136], ["N", 0.6629, 0.1634, 0.0133], ["N", 0.8322, 0.5042, 0.0144], ["N", 0.9977, 0.8355, 0.0146], ["N", 0.9927, 0.33, 0.014], ["Ga", 0.1675, 0.6674, 0.0558], ["Ga", 0.3339, 0.0013, 0.0553], ["Ga", 0.1676, 0.1678, 0.0546], ["Ga", 0.3333, 0.5003, 0.0546], ["Ga", 0.4996, 0.8327, 0.055], ["Ga", 0.4998, 0.3334, 0.0555], ["Ga", 0.6666, 0.6667, 0.0553], ["Ga", 0.8328, 0.9995, 0.055], ["Ga", 0.6665, 0.1659, 0.055], ["Ga", 0.8332, 0.5009, 0.0555], ["Ga", 0.9993, 0.8334, 0.0557], ["Ga", 0.9988, 0.3321, 0.0552], ["N", 0.0, 0.5, 0.0688], ["N", 0.1667, 0.8333, 0.0688], ["N", 0.0, 0.0, 0.0688], ["N", 0.1667, 0.3333, 0.0688], ["N", 0.3333, 0.6667, 0.0688], ["N", 0.3333, 0.1667, 0.0688], ["N", 0.5, 0.5, 0.0688], ["N", 0.6667, 0.8333, 0.0688], ["N", 0.5, 0.0, 0.0688], ["N", 0.6667, 0.3333, 0.0688], ["N", 0.8333, 0.6667, 0.0688], ["N", 0.8333, 0.1667, 0.0688], ["Ga", 0.0, 0.5, 0.1104], ["Ga", 0.1667, 0.8333, 0.1104], ["Ga", 0.0, 0.0, 0.1104], ["Ga", 0.1667, 0.3333, 0.1104], ["Ga", 0.3333, 0.6667, 0.1104], ["Ga", 0.3333, 0.1667, 0.1104], ["Ga", 0.5, 0.5, 0.1104], ["Ga", 0.6667, 0.8333, 0.1104], ["Ga", 0.5, 0.0, 0.1104], ["Ga", 0.6667, 0.3333, 0.1104], ["Ga", 0.8333, 0.6667, 0.1104], ["Ga", 0.8333, 0.1667, 0.1104], ["N", 0.1667, 0.6667, 0.124], ["N", 0.3333, 1.0, 0.124], ["N", 0.1667, 0.1667, 0.124], ["N", 0.3333, 0.5, 0.124], ["N", 0.5, 0.8333, 0.124], ["N", 0.5, 0.3333, 0.124], ["N", 0.6667, 0.6667, 0.124], ["N", 0.8333, 1.0, 0.124], ["N", 0.6667, 0.1667, 0.124], ["N", 0.8333, 0.5, 0.124], ["N", 0.0, 0.8333, 0.124], ["N", 1.0, 0.3333, 0.124], ["Ga", 0.1667, 0.6667, 0.1656], ["Ga", 0.3333, 1.0, 0.1656], ["Ga", 0.1667, 0.1667, 0.1656], ["Ga", 0.3333, 0.5, 0.1656], ["Ga", 0.5, 0.8333, 0.1656], ["Ga", 0.5, 0.3333, 0.1656], ["Ga", 0.6667, 0.6667, 0.1656], ["Ga", 0.8333, 1.0, 0.1656], ["Ga", 0.6667, 0.1667, 0.1656], ["Ga", 0.8333, 0.5, 0.1656], ["Ga", 0.0, 0.8333, 0.1656], ["Ga", 1.0, 0.3333, 0.1656], ["N", 0.0, 0.5, 0.1792], ["N", 0.1667, 0.8333, 0.1792], ["N", 0.0, 0.0, 0.1792], ["N", 0.1667, 0.3333, 0.1792], ["N", 0.3333, 0.6667, 0.1792], ["N", 0.3333, 0.1667, 0.1792], ["N", 0.5, 0.5, 0.1792], ["N", 0.6667, 0.8333, 0.1792], ["N", 0.5, 0.0, 0.1792], ["N", 0.6667, 0.3333, 0.1792], ["N", 0.8333, 0.6667, 0.1792], ["N", 0.8333, 0.1667, 0.1792], ["Ga", 0.0, 0.5, 0.2208], ["Ga", 0.1667, 0.8333, 0.2208], ["Ga", 0.0, 0.0, 0.2208], ["Ga", 0.1667, 0.3333, 0.2208], ["Ga", 0.3333, 0.6667, 0.2208], ["Ga", 0.3333, 0.1667, 0.2208], ["Ga", 0.5, 0.5, 0.2208], ["Ga", 0.6667, 0.8333, 0.2208], ["Ga", 0.5, 0.0, 0.2208], ["Ga", 0.6667, 0.3333, 0.2208], ["Ga", 0.8333, 0.6667, 0.2208], ["Ga", 0.8333, 0.1667, 0.2208], ["N", 0.1667, 0.6667, 0.2344], ["N", 0.3333, 1.0, 0.2344], ["N", 0.1667, 0.1667, 0.2344], ["N", 0.3333, 0.5, 0.2344], ["N", 0.5, 0.8333, 0.2344], ["N", 0.5, 0.3333, 0.2344], ["N", 0.6667, 0.6667, 0.2344], ["N", 0.8333, 1.0, 0.2344], ["N", 0.6667, 0.1667, 0.2344], ["N", 0.8333, 0.5, 0.2344], ["N", 0.0, 0.8333, 0.2344], ["N", 1.0, 0.3333, 0.2344], ["H", 0.3333, 1.0, 0.256], ["H", 0.1667, 0.1667, 0.256], ["H", 0.3333, 0.5, 0.256], ["H", 0.5, 0.8333, 0.256], ["H", 0.6667, 0.6667, 0.256], ["H", 0.6667, 0.1667, 0.256], ["H", 0.8333, 0.5, 0.256], ["H", 0.0, 0.8333, 0.256], ["H", 1.0, 0.3333, 0.256], ["O", 0.9659, 0.493, 0.6349], ["O", 0.2479, 0.6766, 0.7672], ["O", 0.6899, 0.6208, 0.7593], ["O", 0.9639, 0.3309, 0.68], ["O", 0.421, 0.3495, 0.9091], ["O", 0.2228, 0.6764, 0.9119], ["O", 0.2648, 0.933, 0.7936], ["Ta", 0.7995, 0.0244, 0.9276], ["O", 0.4053, 0.2624, 0.6845], ["Ta", 0.1175, 0.9721, 0.7941], ["O", 0.4819, 0.4676, 0.6349], ["O", 0.4103, 0.8524, 0.8734], ["Ta", 0.1224, 0.4906, 0.9382], ["O", 0.2127, 0.4134, 0.8054], ["O", 0.6335, 0.7898, 0.9611], ["O", 0.6754, 0.9802, 0.827], ["O", 0.7964, 0.2551, 0.8356], ["Ta", 0.6552, 0.6603, 0.9383], ["O", 0.8138, 0.8464, 0.9199], ["Ta", 0.5128, 0.0412, 0.8877], ["O", 0.0843, 0.9069, 0.8348], ["O", 0.6677, 0.8678, 0.7751], ["O", 0.3088, 0.5671, 0.8615], ["Ta", 0.8155, 0.6241, 0.7844], ["O", 0.0221, 0.4887, 0.8104], ["Ta", 0.4721, 0.7893, 0.7663], ["O", 0.0304, 0.5726, 0.8672], ["O", 0.0114, 0.0022, 0.9617], ["O", 0.1919, 0.3401, 0.6341], ["O", 0.0182, 0.5282, 0.9648], ["Ta", 0.5792, 0.2764, 0.7006], ["O", 0.5337, 0.5009, 0.9612], ["O", 0.4695, 0.6502, 0.7401], ["O", 0.323, 0.6698, 0.635], ["O", 0.005, 0.7086, 0.9212], ["O", 0.558, 0.2016, 0.9112], ["O", 0.4251, 0.6761, 0.8006], ["O", 0.1545, 0.2165, 0.6836], ["O", 0.775, 0.4976, 0.8163], ["O", 0.4379, 0.9155, 0.7429], ["O", 0.8024, 0.1754, 0.6365], ["Ta", 0.3359, 0.3539, 0.8138], ["O", 0.6784, 0.3394, 0.6329], ["O", 0.7978, 0.1088, 0.9618], ["O", 0.3936, 0.3945, 0.8519], ["O", 0.7096, 0.5187, 0.9212], ["O", 0.9548, 0.434, 0.9155], ["Ta", 0.2422, 0.683, 0.8687], ["O", 0.2328, 0.7271, 0.83], ["O", 0.8728, 0.6897, 0.8739], ["O", 0.8479, 0.9275, 0.8515], ["O", 0.9871, 0.7864, 0.78], ["O", 0.494, 0.9509, 0.7922], ["Ta", 0.6451, 0.9966, 0.6592], ["Ta", 0.7762, 0.9011, 0.8091], ["O", 0.863, 0.4969, 0.7638], ["Ta", 0.9685, 0.8761, 0.8656], ["Ta", 0.4013, 0.0401, 0.7649], ["O", 0.835, 0.713, 0.9617], ["Ta", 0.1622, 0.9995, 0.653], ["O", 0.1702, 0.8566, 0.6351], ["O", 0.4491, 0.9443, 0.9624], ["O", 0.3557, 0.5091, 0.6829], ["O", 0.304, 0.1622, 0.6349], ["O", 0.3812, 0.1966, 0.9609], ["O", 0.7582, 0.4223, 0.6866], ["Ta", 0.3323, 0.3616, 0.6591], ["O", 0.5304, 0.1119, 0.8507], ["O", 0.6723, 0.2436, 0.7335], ["O", 0.4182, 0.1461, 0.7286], ["O", 0.757, 0.724, 0.8119], ["O", 0.2161, 0.055, 0.7575], ["O", 0.3412, 0.9592, 0.9113], ["O", 0.139, 0.3641, 0.9618], ["O", 0.6801, 0.8794, 0.6356], ["O", 0.1752, 0.9897, 0.6924], ["O", 0.6714, 0.3382, 0.9633], ["Ta", 0.2915, 0.8326, 0.9412], ["O", 0.0489, 0.1058, 0.7289], ["O", 0.5321, 0.6318, 0.9067], ["O", 0.1579, 0.8595, 0.962], ["O", 0.7633, 0.4126, 0.8724], ["O", 0.4687, 0.4249, 0.7848], ["Ta", 0.4941, 0.4936, 0.7455], ["O", 0.8122, 0.0486, 0.6879], ["Ta", 0.8291, 0.3164, 0.7549], ["Ta", 0.9926, 0.8635, 0.9358], ["O", 0.3168, 0.3375, 0.7354], ["O", 0.2923, 0.6642, 0.9599], ["O", 0.9485, 0.1471, 0.9108], ["O", 0.7715, 0.1919, 0.7844], ["O", 0.0671, 0.9604, 0.9006], ["Ta", 0.2221, 0.5984, 0.802], ["O", 0.0037, 0.9858, 0.6363], ["O", 0.957, 0.01, 0.7957], ["O", 0.21, 0.6759, 0.6912], ["O", 0.6535, 0.0143, 0.9036], ["O", 0.9566, 0.2863, 0.7349], ["Ta", 0.5313, 0.313, 0.9376], ["O", 0.5106, 0.9942, 0.6344], ["O", 0.2338, 0.1647, 0.8111], ["O", 0.2247, 0.4343, 0.9093], ["O", 0.5847, 0.4414, 0.7199], ["Ta", 0.6237, 0.1108, 0.815], ["Ta", 0.8243, 0.352, 0.6565], ["Ta", 0.9774, 0.1937, 0.7008], ["O", 0.6302, 0.1615, 0.6787], ["Ta", 0.8742, 0.5379, 0.9005], ["O", 0.5262, 0.1857, 0.7892], ["Ta", 0.2318, 0.1514, 0.7189], ["Ta", 0.3499, 0.6787, 0.6741], ["O", 0.5151, 0.8511, 0.6835], ["Ta", 0.3806, 0.4695, 0.8895], ["Ta", 0.8793, 0.4439, 0.8385]]}, "structure_after_r2scan": {"lattice_angstrom": [[9.567, 5.524, 0.0], [-9.567, 5.524, 0.0], [0.0, 0.0, 47.059]], "sites_fractional": [["Ga", 0.0012, 0.5004, 0.5968], ["Ga", 0.1701, 0.8331, 0.5962], ["Ga", 0.9993, 0.0006, 0.5972], ["Ga", 0.1699, 0.3341, 0.5963], ["Ga", 0.3353, 0.6666, 0.5967], ["Ga", 0.3335, 0.1664, 0.595], ["Ga", 0.4989, 0.496, 0.5966], ["Ga", 0.6677, 0.8378, 0.5974], ["Ga", 0.5026, 0.9993, 0.5963], ["Ga", 0.6661, 0.3302, 0.596], ["Ga", 0.8337, 0.6655, 0.5898], ["Ga", 0.8316, 0.1668, 0.5972], ["N", 0.1672, 0.6665, 0.5831], ["N", 0.3355, 1.0, 0.5826], ["N", 0.1653, 0.1646, 0.5823], ["N", 0.3361, 0.5011, 0.5823], ["N", 0.5007, 0.8316, 0.5823], ["N", 0.5007, 0.3316, 0.5822], ["N", 0.6661, 0.6676, 0.5839], ["N", 0.836, 0.0021, 0.5831], ["N", 0.6672, 0.1655, 0.5817], ["N", 0.8341, 0.4997, 0.5818], ["N", 0.0014, 0.8337, 0.5828], ["N", 0.0015, 0.333, 0.5835], ["Ga", 0.167, 0.6665, 0.5415], ["Ga", 0.3346, 0.0004, 0.5412], ["Ga", 0.1663, 0.1667, 0.5412], ["Ga", 0.3334, 0.5003, 0.5413], ["Ga", 0.4999, 0.8332, 0.5414], ["Ga", 0.5002, 0.3329, 0.541], ["Ga", 0.6646, 0.667, 0.541], ["Ga", 0.8339, 0.001, 0.5416], ["Ga", 0.6667, 0.166, 0.5411], ["Ga", 0.8335, 0.4983, 0.5404], ["Ga", 0.002, 0.8353, 0.5407], ["Ga", 0.0001, 0.3327, 0.5418], ["N", 0.0, 0.5, 0.5274], ["N", 0.1667, 0.8333, 0.5274], ["N", 0.0, 0.0, 0.5274], ["N", 0.1667, 0.3333, 0.5274], ["N", 0.3333, 0.6667, 0.5274], ["N", 0.3333, 0.1667, 0.5274], ["N", 0.5, 0.5, 0.5274], ["N", 0.6667, 0.8333, 0.5274], ["N", 0.5, 0.0, 0.5274], ["N", 0.6667, 0.3333, 0.5274], ["N", 0.8333, 0.6667, 0.5274], ["N", 0.8333, 0.1667, 0.5274], ["Ga", 0.0, 0.5, 0.4858], ["Ga", 0.1667, 0.8333, 0.4858], ["Ga", 0.0, 0.0, 0.4858], ["Ga", 0.1667, 0.3333, 0.4858], ["Ga", 0.3333, 0.6667, 0.4858], ["Ga", 0.3333, 0.1667, 0.4858], ["Ga", 0.5, 0.5, 0.4858], ["Ga", 0.6667, 0.8333, 0.4858], ["Ga", 0.5, 0.0, 0.4858], ["Ga", 0.6667, 0.3333, 0.4858], ["Ga", 0.8333, 0.6667, 0.4858], ["Ga", 0.8333, 0.1667, 0.4858], ["N", 0.1667, 0.6667, 0.4722], ["N", 0.3333, 1.0, 0.4722], ["N", 0.1667, 0.1667, 0.4722], ["N", 0.3333, 0.5, 0.4722], ["N", 0.5, 0.8333, 0.4722], ["N", 0.5, 0.3333, 0.4722], ["N", 0.6667, 0.6667, 0.4722], ["N", 0.8333, 1.0, 0.4722], ["N", 0.6667, 0.1667, 0.4722], ["N", 0.8333, 0.5, 0.4722], ["N", 0.0, 0.8333, 0.4722], ["N", 1.0, 0.3333, 0.4722], ["Ga", 0.1667, 0.6667, 0.4307], ["Ga", 0.3333, 1.0, 0.4307], ["Ga", 0.1667, 0.1667, 0.4307], ["Ga", 0.3333, 0.5, 0.4307], ["Ga", 0.5, 0.8333, 0.4307], ["Ga", 0.5, 0.3333, 0.4307], ["Ga", 0.6667, 0.6667, 0.4307], ["Ga", 0.8333, 1.0, 0.4307], ["Ga", 0.6667, 0.1667, 0.4307], ["Ga", 0.8333, 0.5, 0.4307], ["Ga", 0.0, 0.8333, 0.4307], ["Ga", 1.0, 0.3333, 0.4307], ["N", 0.0, 0.5, 0.4171], ["N", 0.1667, 0.8333, 0.4171], ["N", 0.0, 0.0, 0.4171], ["N", 0.1667, 0.3333, 0.4171], ["N", 0.3333, 0.6667, 0.4171], ["N", 0.3333, 0.1667, 0.4171], ["N", 0.5, 0.5, 0.4171], ["N", 0.6667, 0.8333, 0.4171], ["N", 0.5, 0.0, 0.4171], ["N", 0.6667, 0.3333, 0.4171], ["N", 0.8333, 0.6667, 0.4171], ["N", 0.8333, 0.1667, 0.4171], ["Ga", 0.0, 0.5, 0.3755], ["Ga", 0.1667, 0.8333, 0.3755], ["Ga", 0.0, 0.0, 0.3755], ["Ga", 0.1667, 0.3333, 0.3755], ["Ga", 0.3333, 0.6667, 0.3755], ["Ga", 0.3333, 0.1667, 0.3755], ["Ga", 0.5, 0.5, 0.3755], ["Ga", 0.6667, 0.8333, 0.3755], ["Ga", 0.5, 0.0, 0.3755], ["Ga", 0.6667, 0.3333, 0.3755], ["Ga", 0.8333, 0.6667, 0.3755], ["Ga", 0.8333, 0.1667, 0.3755], ["N", 0.1667, 0.6667, 0.3619], ["N", 0.3333, 1.0, 0.3619], ["N", 0.1667, 0.1667, 0.3619], ["N", 0.3333, 0.5, 0.3619], ["N", 0.5, 0.8333, 0.3619], ["N", 0.5, 0.3333, 0.3619], ["N", 0.6667, 0.6667, 0.3619], ["N", 0.8333, 1.0, 0.3619], ["N", 0.6667, 0.1667, 0.3619], ["N", 0.8333, 0.5, 0.3619], ["N", 0.0, 0.8333, 0.3619], ["N", 1.0, 0.3333, 0.3619], ["H", 0.3333, 1.0, 0.3402], ["H", 0.1667, 0.1667, 0.3402], ["H", 0.3333, 0.5, 0.3402], ["H", 0.5, 0.8333, 0.3402], ["H", 0.6667, 0.6667, 0.3402], ["H", 0.6667, 0.1667, 0.3402], ["H", 0.8333, 0.5, 0.3402], ["H", 0.0, 0.8333, 0.3402], ["H", 1.0, 0.3333, 0.3402], ["Ga", 0.0004, 0.5012, 0.0019], ["Ga", 0.1658, 0.8395, 0.003], ["Ga", 0.9984, 0.0026, 0.0], ["Ga", 0.163, 0.3338, 0.9995], ["Ga", 0.3301, 0.6665, 0.9991], ["Ga", 0.3389, 0.1703, 0.999], ["Ga", 0.5024, 0.499, 0.0002], ["Ga", 0.6652, 0.8302, 0.9993], ["Ga", 0.4946, 0.9942, 0.9992], ["Ga", 0.6693, 0.3343, 0.0015], ["Ga", 0.8349, 0.6692, 0.0004], ["Ga", 0.8295, 0.1629, 0.9996], ["N", 0.1685, 0.6724, 0.0145], ["N", 0.3348, 0.0043, 0.0141], ["N", 0.1691, 0.1685, 0.0121], ["N", 0.3341, 0.5007, 0.0124], ["N", 0.4994, 0.8301, 0.013], ["N", 0.5015, 0.3348, 0.0144], ["N", 0.667, 0.6659, 0.0138], ["N", 0.8307, 0.9967, 0.0138], ["N", 0.6621, 0.1618, 0.013], ["N", 0.8347, 0.5037, 0.0141], ["N", 0.9983, 0.8366, 0.0143], ["N", 0.9952, 0.3299, 0.0141], ["Ga", 0.1674, 0.6675, 0.0555], ["Ga", 0.3345, 0.0015, 0.0553], ["Ga", 0.1674, 0.167, 0.0544], ["Ga", 0.3337, 0.5004, 0.0545], ["Ga", 0.5001, 0.8328, 0.0547], ["Ga", 0.4999, 0.3335, 0.0553], ["Ga", 0.6667, 0.6668, 0.0551], ["Ga", 0.8327, 0.9993, 0.055], ["Ga", 0.6659, 0.1654, 0.0547], ["Ga", 0.8335, 0.5009, 0.0554], ["Ga", 0.9992, 0.8337, 0.0556], ["Ga", 0.999, 0.3322, 0.0552], ["N", 0.0, 0.5, 0.0688], ["N", 0.1667, 0.8333, 0.0688], ["N", 0.0, 0.0, 0.0688], ["N", 0.1667, 0.3333, 0.0688], ["N", 0.3333, 0.6667, 0.0688], ["N", 0.3333, 0.1667, 0.0688], ["N", 0.5, 0.5, 0.0688], ["N", 0.6667, 0.8333, 0.0688], ["N", 0.5, 0.0, 0.0688], ["N", 0.6667, 0.3333, 0.0688], ["N", 0.8333, 0.6667, 0.0688], ["N", 0.8333, 0.1667, 0.0688], ["Ga", 0.0, 0.5, 0.1104], ["Ga", 0.1667, 0.8333, 0.1104], ["Ga", 0.0, 0.0, 0.1104], ["Ga", 0.1667, 0.3333, 0.1104], ["Ga", 0.3333, 0.6667, 0.1104], ["Ga", 0.3333, 0.1667, 0.1104], ["Ga", 0.5, 0.5, 0.1104], ["Ga", 0.6667, 0.8333, 0.1104], ["Ga", 0.5, 0.0, 0.1104], ["Ga", 0.6667, 0.3333, 0.1104], ["Ga", 0.8333, 0.6667, 0.1104], ["Ga", 0.8333, 0.1667, 0.1104], ["N", 0.1667, 0.6667, 0.124], ["N", 0.3333, 1.0, 0.124], ["N", 0.1667, 0.1667, 0.124], ["N", 0.3333, 0.5, 0.124], ["N", 0.5, 0.8333, 0.124], ["N", 0.5, 0.3333, 0.124], ["N", 0.6667, 0.6667, 0.124], ["N", 0.8333, 1.0, 0.124], ["N", 0.6667, 0.1667, 0.124], ["N", 0.8333, 0.5, 0.124], ["N", 0.0, 0.8333, 0.124], ["N", 1.0, 0.3333, 0.124], ["Ga", 0.1667, 0.6667, 0.1656], ["Ga", 0.3333, 1.0, 0.1656], ["Ga", 0.1667, 0.1667, 0.1656], ["Ga", 0.3333, 0.5, 0.1656], ["Ga", 0.5, 0.8333, 0.1656], ["Ga", 0.5, 0.3333, 0.1656], ["Ga", 0.6667, 0.6667, 0.1656], ["Ga", 0.8333, 1.0, 0.1656], ["Ga", 0.6667, 0.1667, 0.1656], ["Ga", 0.8333, 0.5, 0.1656], ["Ga", 0.0, 0.8333, 0.1656], ["Ga", 1.0, 0.3333, 0.1656], ["N", 0.0, 0.5, 0.1792], ["N", 0.1667, 0.8333, 0.1792], ["N", 0.0, 0.0, 0.1792], ["N", 0.1667, 0.3333, 0.1792], ["N", 0.3333, 0.6667, 0.1792], ["N", 0.3333, 0.1667, 0.1792], ["N", 0.5, 0.5, 0.1792], ["N", 0.6667, 0.8333, 0.1792], ["N", 0.5, 0.0, 0.1792], ["N", 0.6667, 0.3333, 0.1792], ["N", 0.8333, 0.6667, 0.1792], ["N", 0.8333, 0.1667, 0.1792], ["Ga", 0.0, 0.5, 0.2208], ["Ga", 0.1667, 0.8333, 0.2208], ["Ga", 0.0, 0.0, 0.2208], ["Ga", 0.1667, 0.3333, 0.2208], ["Ga", 0.3333, 0.6667, 0.2208], ["Ga", 0.3333, 0.1667, 0.2208], ["Ga", 0.5, 0.5, 0.2208], ["Ga", 0.6667, 0.8333, 0.2208], ["Ga", 0.5, 0.0, 0.2208], ["Ga", 0.6667, 0.3333, 0.2208], ["Ga", 0.8333, 0.6667, 0.2208], ["Ga", 0.8333, 0.1667, 0.2208], ["N", 0.1667, 0.6667, 0.2344], ["N", 0.3333, 1.0, 0.2344], ["N", 0.1667, 0.1667, 0.2344], ["N", 0.3333, 0.5, 0.2344], ["N", 0.5, 0.8333, 0.2344], ["N", 0.5, 0.3333, 0.2344], ["N", 0.6667, 0.6667, 0.2344], ["N", 0.8333, 1.0, 0.2344], ["N", 0.6667, 0.1667, 0.2344], ["N", 0.8333, 0.5, 0.2344], ["N", 0.0, 0.8333, 0.2344], ["N", 1.0, 0.3333, 0.2344], ["H", 0.3333, 1.0, 0.256], ["H", 0.1667, 0.1667, 0.256], ["H", 0.3333, 0.5, 0.256], ["H", 0.5, 0.8333, 0.256], ["H", 0.6667, 0.6667, 0.256], ["H", 0.6667, 0.1667, 0.256], ["H", 0.8333, 0.5, 0.256], ["H", 0.0, 0.8333, 0.256], ["H", 1.0, 0.3333, 0.256], ["O", 0.9771, 0.4889, 0.635], ["O", 0.2691, 0.6627, 0.77], ["O", 0.7132, 0.6127, 0.7581], ["O", 0.982, 0.3194, 0.6782], ["O", 0.4369, 0.3462, 0.9081], ["O", 0.2334, 0.6616, 0.9118], ["O", 0.2792, 0.9185, 0.793], ["Ta", 0.8233, 0.0218, 0.931], ["O", 0.4198, 0.2546, 0.6844], ["Ta", 0.1379, 0.9665, 0.795], ["O", 0.4937, 0.4645, 0.6348], ["O", 0.4365, 0.834, 0.8756], ["Ta", 0.132, 0.4794, 0.9381], ["O", 0.242, 0.4047, 0.8045], ["O", 0.6539, 0.7963, 0.9599], ["O", 0.6956, 0.9741, 0.8263], ["O", 0.811, 0.2498, 0.8367], ["Ta", 0.665, 0.6564, 0.9373], ["O", 0.8245, 0.8354, 0.9182], ["Ta", 0.5288, 0.0228, 0.8898], ["O", 0.1024, 0.9015, 0.8358], ["O", 0.6901, 0.8634, 0.7743], ["O", 0.3085, 0.5486, 0.8592], ["Ta", 0.8382, 0.6198, 0.7839], ["O", 0.051, 0.478, 0.8139], ["Ta", 0.4925, 0.7826, 0.7673], ["O", 0.0472, 0.5763, 0.8679], ["O", 0.9877, 0.9955, 0.9602], ["O", 0.2056, 0.3391, 0.6342], ["O", 0.0226, 0.5146, 0.9642], ["Ta", 0.5926, 0.2678, 0.7014], ["O", 0.5404, 0.5023, 0.9607], ["O", 0.4877, 0.6425, 0.7408], ["O", 0.3332, 0.6643, 0.635], ["O", 0.0386, 0.7144, 0.9226], ["O", 0.5605, 0.183, 0.9129], ["O", 0.4553, 0.6752, 0.8026], ["O", 0.1665, 0.2006, 0.6821], ["O", 0.8049, 0.498, 0.8168], ["O", 0.45, 0.9017, 0.7432], ["O", 0.81, 0.1678, 0.6362], ["Ta", 0.3639, 0.3458, 0.8136], ["O", 0.6922, 0.3363, 0.6335], ["O", 0.8067, 0.118, 0.962], ["O", 0.4218, 0.3969, 0.8513], ["O", 0.7234, 0.5191, 0.9208], ["O", 0.9676, 0.4294, 0.9148], ["Ta", 0.2592, 0.6765, 0.8692], ["O", 0.2557, 0.7276, 0.831], ["O", 0.8905, 0.6893, 0.8754], ["O", 0.8673, 0.9243, 0.851], ["O", 0.0076, 0.782, 0.7795], ["O", 0.5143, 0.9451, 0.792], ["Ta", 0.6516, 0.9883, 0.6593], ["Ta", 0.7962, 0.8942, 0.8087], ["O", 0.8867, 0.491, 0.7642], ["Ta", 0.9861, 0.8749, 0.8665], ["Ta", 0.4182, 0.0292, 0.7655], ["O", 0.8444, 0.7057, 0.961], ["Ta", 0.1691, 0.002, 0.654], ["O", 0.1769, 0.8611, 0.6351], ["O", 0.4301, 0.9293, 0.9626], ["O", 0.365, 0.5008, 0.683], ["O", 0.3129, 0.1605, 0.6348], ["O", 0.3851, 0.1929, 0.9606], ["O", 0.7778, 0.4107, 0.6879], ["Ta", 0.3446, 0.3556, 0.659], ["O", 0.549, 0.0937, 0.8528], ["O", 0.6857, 0.238, 0.7348], ["O", 0.4339, 0.1365, 0.7287], ["O", 0.7738, 0.716, 0.8112], ["O", 0.2342, 0.0498, 0.7581], ["O", 0.3435, 0.9383, 0.9099], ["O", 0.1485, 0.3522, 0.9615], ["O", 0.685, 0.8709, 0.6354], ["O", 0.1891, 0.9814, 0.693], ["O", 0.6781, 0.3395, 0.9632], ["Ta", 0.2753, 0.8154, 0.9402], ["O", 0.0645, 0.0994, 0.7285], ["O", 0.5433, 0.6284, 0.9051], ["O", 0.1578, 0.8703, 0.9629], ["O", 0.7824, 0.4111, 0.8734], ["O", 0.4944, 0.4166, 0.784], ["Ta", 0.5142, 0.4872, 0.7452], ["O", 0.8225, 0.0387, 0.6871], ["Ta", 0.8468, 0.3096, 0.755], ["Ta", 0.0013, 0.8594, 0.9364], ["O", 0.3359, 0.331, 0.7348], ["O", 0.2922, 0.6553, 0.9598], ["O", 0.9628, 0.1458, 0.9118], ["O", 0.7892, 0.1887, 0.7852], ["O", 0.0813, 0.9598, 0.9018], ["Ta", 0.2518, 0.5911, 0.8052], ["O", 0.0112, 0.9875, 0.6365], ["O", 0.9769, 0.0031, 0.7951], ["O", 0.2138, 0.6622, 0.6906], ["O", 0.6704, 0.0031, 0.9069], ["O", 0.9675, 0.2753, 0.7336], ["Ta", 0.5363, 0.3025, 0.9372], ["O", 0.5195, 0.9907, 0.6344], ["O", 0.2586, 0.1558, 0.812], ["O", 0.2398, 0.4291, 0.9089], ["O", 0.601, 0.4381, 0.718], ["Ta", 0.6425, 0.1048, 0.816], ["Ta", 0.8389, 0.3452, 0.6567], ["Ta", 0.9887, 0.1817, 0.7], ["O", 0.6406, 0.1524, 0.679], ["Ta", 0.89, 0.5378, 0.9009], ["O", 0.5401, 0.1754, 0.7907], ["Ta", 0.2473, 0.142, 0.7193], ["Ta", 0.3567, 0.6693, 0.6742], ["O", 0.521, 0.8433, 0.6833], ["Ta", 0.395, 0.4655, 0.8885], ["Ta", 0.902, 0.4396, 0.8395]]}, "definitions": "The barrier for holes is the channel's valence edge less the insulator's, and that for electrons is the insulator's conduction edge less the channel's. By our own rule, the glass's valence edge passes over one filled level for every 20 anions, which in oxides usually puts it 0.2 to 0.7 eV under the highest, and with nitrogen can put it further. Its conduction edge passes over up to as many empty levels that are spread over fewer than ten atoms.", "notes_on_the_results": {"known_limit": "Against 12 measured cases on GaN and SiC, ten of this method's conduction edges were within about 0.8 eV, as often high as low. MgO's was about 3 eV too low, and that of an oxide of Al and Ti 1.5 eV too high. So a change in the barrier for electrons between insulators was no better than predicting none. "}, "run_times": ["r²SCAN and HSE06 on the channel's crystal (4 atoms): 11 s on 16 vCPUs (Intel Xeon).", "melt, quench and vibrations of the glass with PET-MAD, 6 runs (98 atoms): 900 to 1,981 s each on 4 vCPUs (AMD EPYC, Intel Xeon).", "r²SCAN relaxation of the glass in the DFT code, 6 runs (98 atoms): 135 to 507 s each on 16 vCPUs (AMD EPYC, Intel Xeon).", "levels of the glass in the DFT code, once with HSE06 and twice with dielectric-dependent PBE0, 6 runs (98 atoms): 205 to 414 s each on 16 vCPUs (AMD EPYC).", "melt and quench of the insulator on the channel with PET-MAD, 10 runs (282 atoms): 647 to 1,406 s each on 16 vCPUs (AMD EPYC, Intel Xeon).", "r²SCAN relaxation of the stack in the DFT code, 10 runs (372 atoms): 353 to 814 s each on 16 vCPUs (AMD EPYC, Intel Xeon)."]}